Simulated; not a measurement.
{"formula": "Ir3In2S2", "space_group": "R-3m", "property": "plasma frequency and Fermi velocity", "method": {"name": "r²SCAN", "program": "The DFT code and BoltzTraP2 26.3.1", "known_error": "In our tests on 28 metals, its plasma frequencies missed the measured ones by 13% in the median and were mostly too high, most of all in the magnets Fe and FeSn, at 1.7 and 2.6 times the measured."}, "notes": ["BoltzTraP2 interpolated the bands from 189 irreducible k-points. The sums over the Fermi surface are at 300 K, without spin–orbit coupling. The plasma frequency is Drude's, unscreened. All electrons are taken to have one mean free path λ, which isn't calculated. Correlations that make electrons heavier are left out."], "structure": {"cell": {"a": 5.668, "c": 13.621}, "sites": [["Ir", "9d", 0.5, 0, 0.5], ["In", "3a", 0, 0, 0], ["In", "3b", 0, 0, 0.5], ["S", "6c", 0, 0, 0.2859]], "relaxed_in": "r²SCAN", "starting_structure": "a calculated one from the Alexandria database"}, "values": {"plasma_frequency_eV": 3.09, "rms_fermi_velocity_1e5_m_per_s": 3.43, "resistivity_times_mean_free_path_1e-16_ohm_m2": 18.9, "lowest_plasma_frequency_eV": 2.97, "highest_plasma_frequency_eV": 3.14, "resistivity_times_mean_free_path_along_best_axis_1e-16_ohm_m2": 18.6, "resistivity_times_mean_free_path_along_worst_axis_1e-16_ohm_m2": 19.0}, "ground_state": {"method": "r²SCAN", "program": "dft", "energy_above_hull_meV_per_atom": 3, "magnetic_order": "none"}, "notes_on_the_results": {"notes": ["The plasma frequency is 3.14 eV in the ab plane and 2.97 along c, with a root mean square of 3.09. On their own k-mesh, these sums have 0.56 states per eV and atom at the Fermi level.", "The resistivity times λ is 19.0 × 10⁻¹⁶ Ω m² in the ab plane and 18.6 along c, with a harmonic mean of 18.9."]}, "run_times": {"this_property": ["r²SCAN single point with band energies, 2 runs (7 atoms, 7×7×7 k-mesh): 14 s (bands at 77 k-points) and 20 s (bands at 189 k-points) on 4 vCPUs (AMD EPYC).", "r²SCAN single point with band energies (7 atoms, 7×7×7 k-mesh, bands at 320 k-points): 10 s on 16 vCPUs (AMD EPYC).", "BoltzTraP2, band interpolation and Boltzmann transport, 2 runs (7 atoms): 2 s (2 bands, 77 irreducible k-points) and 3 s (3 bands, 189 irreducible k-points) on 4 vCPUs (AMD EPYC).", "Together these used 5.3 vCPU-minutes."]}}